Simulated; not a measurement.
{"conductor": "Al3Sc (L12)", "boundary": "Σ11 (113)[1-10] symmetric tilt boundary", "disorientation_deg": 50.5, "guest": "N as an interstitial", "series": ["The resistance that guests add to the Σ11 (113)[1-10] symmetric tilt boundary of Al3Sc (L12)", "The resistance that N adds to conductors' grain boundaries"], "method": "Landauer transmission at zero bias between two semi-infinite perfect crystals, from plane-wave PAW DFT in our DFT code, in r²SCAN, PBEsol and LAK (the meta-GGA of Lebeda, Aschebrock and Kümmel), all on one structure. The junction's potential comes from a slab of 157 atoms, with about 15 Å or more of each crystal, k-points that span 38 Å or more, a Gaussian smearing of 0.1 eV and no search for lower electronic states. Each crystal's potential comes from a bulk run of its own. The plane waves fade out smoothly around 510 eV in r²SCAN, 480 eV in PBEsol and 570 eV in LAK. The conductance per area, G, is averaged over the electrons' energies at 300 K, with the atoms at rest, and is summed over 760 inequivalent k-points in r²SCAN, which the program refined. With G₁ and G₂ the perfect crystals' ballistic conductances, the specific resistance is 1/G − (1/G₁ + 1/G₂)/2, a formula that takes the arriving electrons' directions to be randomised. 1 fΩ m² is 10⁻¹⁵ Ω m². Those sizes and methods are of the cell with 1.81 guests per nm². The clean boundary has the same cutoffs, in its own repeat.", "structure_found_by": "The clean boundary is flat, ordered and at 0 K. 1,468 trials on interatomic potentials, ranked by the learned potential PET-MAD, proposed its forms, at the crystal's own composition. r²SCAN relaxed the best in a periodic bicrystal, whose boundaries are about 14 Å apart, and this is the lowest that ended soundly, or the simplest that ties with it. It was then set between two perfect crystals at r²SCAN's lattice, which were held at the offset of that bicrystal's grains, and r²SCAN relaxed the 19 Å between them again, in a slab with about 7 Å or more of each. At 0.9 guests per nm², a learned potential proposed the guest's sites, r²SCAN relaxed 6 of them, and the lowest sound one was taken. Each denser cell starts from that site in a smaller repeat, with no new search, so it needn't be the lowest form at its coverage, and whether it would form wasn't calculated. Every cell was relaxed as a bicrystal with guests at one of its two boundaries, whose grains could part and slide, and then between perfect crystals as the clean one was. The guests are an ordered array, and not a random one. The dilute guest had no moment over 0.1 μB, so no cell has spin.", "tests": "On 15 ordered grain boundaries in 11 conductors, 25 Å of each crystal in the slab changed the resistance by at most 0.5%. Relaxing a region about 10 Å thicker around each of those boundaries changed its resistance by at most 2%. As a second code, SIESTA with TBtrans repeated 200 of our smaller ordered boundaries in PBEsol, on the same structures and by the same formula. Of those, 95 had a guest, and 183 were drawn at random. It gave no result on 2 more. Our DFT code's whole resistance differed from SIESTA's by a median 1.3%, and by at most 20%. In seven null tests, in which the guest was the host's own atom in a shaken supercell, the resistance came within 1.5% of the clean boundary's, and our margin for a real change is twice that. Without the refined run, what the guests add in the main method moved by a median 0.2% of the clean boundary's resistance, and by at most 3%, in 51 cells of 19 cases. A null test at copper's coherent twin was then 3.6% off, so without that run the margin is 7% at a boundary that reflects under a tenth.", "lab_check": "We found no usable measurement of what a known amount of an impurity adds to a boundary's resistance. On elemental metals' clean boundaries this method missed its lab check, as in earlier studies, since real polycrystals resisted up to several times as much.", "the_dilute_site": {"about": "In r²SCAN, PBEsol and RPBE, on r²SCAN's structures, scaled to each method's lattice, at a fixed length and at 0 K. A negative energy favours the boundary over the guest's lowest such site in the bulk. In 20 tests, twice the area moved such an energy by about 0.04 eV on average (3 to 6% of the mean size), and by 0.2 eV at most. The lab check above isn't of these energies.", "sort": "an added atom", "distance_from_the_boundary's_plane_A": 0.0, "segregation_energy_eV": {"r²SCAN": -0.69, "PBEsol": -0.56, "RPBE": -0.57}}, "by_coverage": [{"guests_per_nm2": 0.9, "guests'_spacing_along_their_rows_and_between_those_A": [10.0, 11.1], "doubts": ["Some of these results are doubtful; see the notes after them."], "results": {"r²SCAN": {"specific_resistance_fOhm_m2": 1.87, "conductance_per_fOhm_m2": 0.2764, "perfect_crystal's_ballistic_conductance_per_fOhm_m2": 0.572, "percent_of_channels_reflected": 51.7, "program's_estimate_of_the_k_sum's_error_in_the_conductance_percent": 0.7}, "PBEsol": {"specific_resistance_fOhm_m2": 1.84, "conductance_per_fOhm_m2": 0.2791, "perfect_crystal's_ballistic_conductance_per_fOhm_m2": 0.575, "percent_of_channels_reflected": 51.5, "program's_estimate_of_the_k_sum's_error_in_the_conductance_percent": 0.7}, "LAK": {"specific_resistance_fOhm_m2": 1.91, "conductance_per_fOhm_m2": 0.2733, "perfect_crystal's_ballistic_conductance_per_fOhm_m2": 0.571, "percent_of_channels_reflected": 52.1, "program's_estimate_of_the_k_sum's_error_in_the_conductance_percent": 0.7}}, "clean_boundary's_specific_resistance_fOhm_m2": {"r²SCAN": 1.74, "PBEsol": 1.71, "LAK": 1.78}, "added_resistance_fOhm_m2": {"r²SCAN": 0.13, "PBEsol": 0.13, "LAK": 0.13}, "added_as_percent_of_the_clean": {"r²SCAN": 8, "PBEsol": 8, "LAK": 7}, "agreement": "All 3 methods with a value have it raise the resistance, by 7% to 8%.", "in_r²SCAN": {"guest's_neighbours_within_1.25_times_its_shortest_bonds_A": {"Al": [1.92, 1.92, 2.02], "Sc": [2.17, 2.17]}, "widening_over_the_clean_boundary_A": 0.01, "grains'_slide_from_the_start_A": 0.0, "largest_change_in_a_distance_under_3.5_A_from_the_start_A": 0.03, "guest's_Bader_charge_e": -2.48}, "notes_on_the_results": {"doubts": ["In r²SCAN and PBEsol and LAK this cell or the clean one lacks the second, refined self-consistent run, so their difference is less sure."]}}, {"guests_per_nm2": 1.81, "guests'_spacing_along_their_rows_and_between_those_A": [5.8, 9.6], "doubts": ["Some of these results are doubtful; see the notes after them."], "results": {"r²SCAN": {"specific_resistance_fOhm_m2": 1.72, "conductance_per_fOhm_m2": 0.2885, "perfect_crystal's_ballistic_conductance_per_fOhm_m2": 0.573, "percent_of_channels_reflected": 49.6, "program's_estimate_of_the_k_sum's_error_in_the_conductance_percent": 0.7}, "PBEsol": {"specific_resistance_fOhm_m2": 1.71, "conductance_per_fOhm_m2": 0.2898, "perfect_crystal's_ballistic_conductance_per_fOhm_m2": 0.575, "percent_of_channels_reflected": 49.6, "program's_estimate_of_the_k_sum's_error_in_the_conductance_percent": 0.7}, "LAK": {"specific_resistance_fOhm_m2": 1.74, "conductance_per_fOhm_m2": 0.2861, "perfect_crystal's_ballistic_conductance_per_fOhm_m2": 0.571, "percent_of_channels_reflected": 49.9, "program's_estimate_of_the_k_sum's_error_in_the_conductance_percent": 0.7}}, "clean_boundary's_specific_resistance_fOhm_m2": {"r²SCAN": 1.74, "PBEsol": 1.71, "LAK": 1.78}, "added_resistance_fOhm_m2": {"r²SCAN": -0.02, "PBEsol": 0.0, "LAK": -0.03}, "added_as_percent_of_the_clean": {"r²SCAN": -1, "PBEsol": 0, "LAK": -2}, "agreement": "The change is within our margin of 3% in every method.", "in_r²SCAN": {"guest's_neighbours_within_1.25_times_its_shortest_bonds_A": {"Al": [1.92, 1.92, 2.03], "Sc": [2.17, 2.17]}, "widening_over_the_clean_boundary_A": 0.02, "grains'_slide_from_the_start_A": 0.0, "largest_change_in_a_distance_under_3.5_A_from_the_start_A": 0.07, "guest's_Bader_charge_e": -2.48}, "notes_on_the_results": {"doubts": ["In r²SCAN and PBEsol and LAK this cell or the clean one lacks the second, refined self-consistent run, so their difference is less sure."]}}], "the_boundary": {"about": "In r²SCAN, for the clean boundary in the periodic bicrystal. A bond joins unlike atoms within 3.61 Å. An atom is disturbed if its neighbours lie, as a root mean square, over a tenth of the shortest bond from their places in either grain.", "lattice_constants_A": [4.087, 4.087, 4.087], "energy_J_m2": 0.538, "excess_volume_A3_per_A2": 0.29, "repeat's_area_A2": 55.4, "the_boundary's_plane_is": "a mirror", "disturbed_atoms_per_nm2": 21.7, "net_bonds_missing_per_nm2": 7.2, "shortest_distances_A": {"bicrystal": {"Al–Al": 2.71, "Al–Sc": 2.82, "Sc–Sc": 2.94}, "bulk": {"Al–Al": 2.89, "Al–Sc": 2.89, "Sc–Sc": 4.09}}}, "structure_at_1.81_guests_per_nm2": {"guest's_place_among_the_atoms_between_counted_from_0": 32, "repeat_in_the_plane_A": [[5.7793, 0.0, 0.0], [2.8897, 9.584, 0.0]], "lower_crystal": {"fills_the_heights_below_A": 4.454, "vectors_A": [[5.7793, 0.0, 0.0], [2.8897, 9.584, 0.0], [2.8897, 2.6138, 1.2322]], "atoms_A": [["Sc", 4.336, 5.665, 5.07], ["Al", 2.891, 6.101, 7.535], ["Al", 5.78, 6.101, 7.535], ["Al", 4.336, 8.279, 6.302]]}, "atoms_between_A": [["Al", 2.887, 0.866, 5.07], ["Al", 5.778, 0.869, 5.072], ["Al", 7.228, 5.66, 5.08], ["Sc", 4.339, 5.657, 5.078], ["Al", 5.786, 3.485, 6.313], ["Al", 2.891, 3.482, 6.311], ["Al", 4.333, 8.269, 6.306], ["Sc", 7.223, 8.272, 6.306], ["Al", 4.332, 1.304, 7.525], ["Al", 2.891, 6.089, 7.543], ["Sc", 1.443, 1.297, 7.536], ["Al", 5.782, 6.092, 7.547], ["Al", 2.887, 8.7, 8.758], ["Al", 5.785, 8.712, 8.77], ["Al", 1.453, 3.916, 8.801], ["Sc", 4.344, 3.914, 8.804], ["Al", 5.756, 1.707, 9.97], ["Al", 2.872, 1.739, 9.999], ["Sc", 7.227, 6.553, 10.009], ["Al", 4.336, 6.528, 10.024], ["Sc", 4.312, 9.135, 11.199], ["Al", 2.895, 4.417, 11.264], ["Al", 5.827, 4.39, 11.297], ["Al", 7.2, 9.128, 11.316], ["Sc", 4.305, 2.212, 12.392], ["Al", 1.435, 2.145, 12.405], ["Al", 5.776, 6.989, 12.485], ["Al", 2.904, 7.01, 12.494], ["Al", 2.913, 9.563, 13.85], ["Al", 4.391, 4.953, 13.85], ["Sc", 1.506, 4.734, 13.85], ["Al", 2.812, 0.017, 13.85], ["N", 2.7, 2.048, 13.85], ["Al", 2.904, 7.01, 15.205], ["Al", 5.777, 6.988, 15.214], ["Al", 1.435, 2.144, 15.293], ["Sc", 4.305, 2.211, 15.308], ["Al", 7.2, 9.129, 16.384], ["Al", 5.828, 4.389, 16.402], ["Al", 2.895, 4.417, 16.436], ["Sc", 4.313, 9.135, 16.501], ["Al", 4.336, 6.528, 17.675], ["Sc", 7.227, 6.553, 17.69], ["Al", 2.872, 1.739, 17.7], ["Al", 5.757, 1.708, 17.729], ["Sc", 4.345, 3.914, 18.895], ["Al", 1.453, 3.916, 18.899], ["Al", 5.786, 8.712, 18.929], ["Al", 2.887, 8.7, 18.941], ["Al", 5.782, 6.092, 20.152], ["Sc", 1.443, 1.297, 20.163], ["Al", 2.892, 6.089, 20.156], ["Al", 4.333, 1.304, 20.175], ["Al", 5.787, 3.485, 21.387], ["Al", 2.892, 3.482, 21.388], ["Al", 4.334, 8.269, 21.393], ["Sc", 7.224, 8.272, 21.394], ["Al", 2.888, 0.866, 22.63], ["Al", 5.779, 0.869, 22.628], ["Al", 7.228, 5.66, 22.619], ["Sc", 4.339, 5.657, 22.621]], "upper_crystal": {"fills_the_heights_above_A": 23.245, "vectors_A": [[-5.7793, 0.0, 0.0], [-2.8897, -9.584, 0.0], [-2.8897, -2.6138, 1.2322]], "atoms_A": [["Sc", 4.336, 3.923, 18.933], ["Al", 5.781, 3.487, 21.397], ["Al", 2.891, 3.487, 21.397], ["Al", 4.336, 1.309, 20.165]]}}, "run_times": ["r²SCAN relaxation between two leads, in our DFT code (108 atoms): 16 s on one H200.", "r²SCAN relaxation of a bicrystal and its third vector, in our DFT code, 4 runs (88 to 177 atoms): 31 to 216 s each on 32 vCPUs (AMD EPYC 9755, Intel Xeon).", "r²SCAN relaxation between two leads, in our DFT code, 2 runs (109 to 217 atoms): 170 to 290 s each on 32 vCPUs (AMD EPYC 9755, Intel Xeon).", "r²SCAN transmission in our DFT code (313 atoms): 476 s on one H100.", "PBEsol transmission in our DFT code (313 atoms): 430 s on one H100.", "LAK transmission in our DFT code (313 atoms): 597 s on one H100.", "r²SCAN transmission in our DFT code, 2 runs (156 to 157 atoms): 1,008 to 3,396 s each on 32 vCPUs (AMD EPYC, Intel Xeon).", "PBEsol transmission in our DFT code, 2 runs (156 to 157 atoms): 1,845 to 6,039 s each on 32 vCPUs (AMD EPYC 9755, Intel Xeon).", "LAK transmission in our DFT code, 2 runs (156 to 157 atoms): 2,196 to 4,011 s each on 32 vCPUs (AMD EPYC 9755)."]}